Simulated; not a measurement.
{"formula": "YbVO4", "space_group": "I4_1/amd", "property": "relaxed structure and ground state", "method": {"name": "vdW-DF2", "program": "VASP 6.6.1", "in_general": "The crystal is relaxed with density functional theory in VASP, a plane-wave PAW code, using vdW-DF2, a nonlocal van der Waals functional, with spin. DFT starts from a learned potential's guess (PET-MAD or PET-OMat) where that lies near the starting structure, and from the starting structure too where the guess goes far. A few collinear magnetic orders are tried wherever a moment survives, and the relaxation keeps the starting symmetry unless such an order lowers it. All this is at 0 K, for perfectly ordered crystals, without zero-point energy, spin–orbit coupling or a Hubbard U. VASP gives the energies, forces and stresses, and our own optimiser moves the atoms and the cell, with the stress corrected for the finite cutoff.", "caveats": ["The ground state's runs didn't search the filling of the open d or f shell, so a state of lower energy, perhaps with a gap, may have been missed."]}, "notes": ["Yb's 4f electrons are in the valence. Functionals often place such levels poorly, and we haven't tested vdW-DF2 on them."], "caution": "Some of these results are doubtful; see the notes after them.", "structure": {"origin_choice": 2, "cell": {"a": 7.217, "c": 6.412}, "sites": [["Yb", "4a", 0, 0.75, 0.125], ["V", "4b", 0, 0.25, 0.375], ["O", "16h", 0, 0.064, 0.2019]], "relaxed_in": "vdW-DF2", "starting_structure": "a calculated one from the Materials Project", "before_relaxation": {"space_group": "I4_1/amd", "origin_choice": 2, "cell": {"a": 7.285, "c": 6.414}, "sites": [["Yb", "4a", 0, 0.75, 0.125], ["V", "4b", 0, 0.25, 0.375], ["O", "16h", 0, 0.0632, 0.2066]]}}, "values": {"volume_Å3_per_atom": 13.92, "density_g_per_cm3": 5.73, "formation_energy_eV_per_atom": -3.065, "band_gap_eV": 0.0, "magnetic_order": "ferromagnetic", "net_spin_moment_μB_per_formula_unit": 1.0, "largest_atomic_spin_moment_μB": 0.85}, "notes_on_the_results": {"notes": ["Relaxed YbVO₄: space group I4_1/amd, 12 atoms in the primitive cell, 13.92 Å³ per atom, 5.73 g/cm³", "Neighbours: Yb has 8 O (4 at 2.32 and 4 at 2.49 Å) [distorted YbO₈ triangular dodecahedron]. V has 4 O at 1.74 Å [VO₄ tetrahedron, angles 101 to 114°]. O has 1 V at 1.74 Å and 2 Yb at 2.32 and 2.49 Å. The shortest Yb–V distance is 3.21 Å, Yb–Yb 3.95 Å and V–V 3.95 Å.", "Formation energy: −3.065 eV per atom, from fcc Yb (space group Fm-3m), bcc V (space group Im-3m) and O₂ molecules.", "Magnetism: undecided, since the lowest states are too close to rank with confidence. One has opposed spins and no net moment, and the results here are for another, which is ferromagnetic, with a net moment of 1.00 μB per formula unit (μ₀M = 0.140 T). The moments within atomic spheres, whose radii are about 0.4 of each atom's shortest bond and so grow with it, are Yb 0.85, O 0.03 μB.", "This is the lowest state found from 18 collinear starts. On one structure close to the final one, rougher runs with fewer k-points give the states these energies in meV per Yb, by the share of Yb–Yb pairs that are opposed: parallel, 0; 1/4 at 3.95 Å, +0.2; 3/4 at 3.95 Å, +0.2; half at 3.95 Å, +2.1; all at 3.95 Å, +2.9. With each relaxed and with the full k-points, the best other state lies 1.7 meV per Yb higher.", "The starting symmetry leaves electrons in a partly filled degenerate level, so strains that split it were tried too, and led to this state.", "Parallel spins gain 47 meV per Yb on leaving the crystal's symmetry, under which the electrons share a degenerate level's orbitals equally. That comes from filling some of those orbitals rather than others, together with the distortion, and mostly from the filling if the atoms hardly move.", "Spin–orbit coupling, which is left out here, splits an f shell's levels by itself, so the real crystal may have no such gain and no such distortion.", "Band gap (vdW-DF2): none, or under 0.05 eV, as the valence and conduction bands touch or nearly do. They are at most 0.03 eV apart, and the search goes no further. The density of states at the Fermi level, averaged over about 0.1 eV, is 0.83 per eV per atom. Its spin polarisation is 98%, in favour of the minority spin. It is a half-metal: the majority spin has a gap of 2.82 eV, with the Fermi level 0.12 eV above the gap's lower edge."]}, "run_times": {"this_calculation": ["VASP, vdW-DF2 single point, 20 runs (12 atoms): from 98 s (45 k-points, spin-polarised, light settings) to 12 min (128 k-points, spin-polarised) on 16 vCPUs, summing to 85 min.", "VASP, vdW-DF2 single point, 7 runs (24 atoms, spin-polarised): from 13 min to 1.7 h (both of those: 64 k-points, light settings) on 32 vCPUs, summing to 6.5 h.", "The learned potential PET-OMat, finite-difference Hessian to precondition DFT's relaxation, 6 runs: from 8 s (12 atoms) to 13 s (24 atoms) on 4 vCPUs, summing to 64 s.", "VASP, vdW-DF2 relaxation, 3 runs (12 atoms, spin-polarised): from 14 min (5×5×5 k-mesh, 4 steps) to 31 min (256 k-points, 3 steps) on 16 vCPUs, summing to 74 min.", "VASP, vdW-DF2 relaxation, 3 runs (24 atoms, spin-polarised): from 2.9 h (54 k-points, 14 steps) to 4.7 h (32 k-points, 7 steps) on 32 vCPUs (AMD EPYC), summing to 12 h.", "VASP, vdW-DF2 single point with band energies (12 atoms, 256 k-points, bands at 155 k-points, spin-polarised): 13 min on 16 vCPUs (AMD EPYC).", "Together these used 650 vCPU-hours."]}}